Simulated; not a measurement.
{"material": "amorphous Mg₀.₅P₀.₅O₁.₀₇N₀.₄₆ on GaN", "family": "amorphous insulators on GaN and silicon carbide", "design": {"channel": "GaN", "host": "P", "guest": "Mg", "share": 0.5, "nitrogen": 0.3}, "what": "band alignment of amorphous Mg₀.₅P₀.₅O₁.₀₇N₀.₄₆ on GaN(0001)", "method": "The line-up is the mean of 10 stacks in r²SCAN, and the insulator's edges are the median of 5 vibrating cells in dielectric-dependent PBE0. All were quenched with the learned potential PET-MAD. The channel's edges are HSE06's, with spin–orbit coupling. The code is our DFT code, but for the channel's lattice and spin–orbit shift and the permittivity, which are VASP's. The interfaces are abrupt, with no interlayer. A stack has a gap if r²SCAN gives it over 0.3 eV at its one k-point. The others are averaged in, and the barriers are unsound if they are the majority. The optical permittivity is from r²SCAN in VASP.", "check_against_measurements": {"summary": "Barriers for holes were compared with 18 photoemission values from three groups, mostly of simple oxides on GaN. A change of insulator within one group's values was 0.63 eV off, against 1.03 eV for predicting no change, but among the metal oxides alone it was hardly better than predicting no change. Barriers for electrons failed the same check (1.6 eV off, no better than no change), and oxynitrides, the interface's own dipole and the other properties are unchecked.", "properties": {"barrier for holes": {"bar": "missed, with an error in a change of 0.63 eV, where 0.5 was allowed and predicting no change gives 1.03", "least_change_taken_as_resolved": "0.65 eV"}}, "failed": {"barrier for electrons": "an error in a change of 1.63 eV, against a bar of 0.50 and 1.60 for predicting no change"}}, "known_limit": "Against 12 measured cases on GaN and SiC, ten of this method's conduction edges were within about 0.8 eV, as often high as low. MgO's was about 3 eV too low, and that of an oxide of Al and Ti 1.5 eV too high. So a change in the barrier for electrons between insulators was no better than predicting none.", "caveats": ["By our own rule, a cell is partly crystallised if its cations' strongest Bragg peak is over half a perfect crystal's. Glassy ones have 0.15 to 0.4 of it, and some lie between.", "The hybrid's gaps of these glasses can miss those of real films by about 2 eV either way. Silica's is 9.9 eV against a measured 8.9 (Afanas'ev and Stesmans, 2000), and MgO's barriers on GaN are 2.3 eV for holes and 0.1 for electrons, against a measured 1.2 and 2.8 (Supardan and colleagues, 2019)."], "why_null": "On GaN, this method put the conduction edge about 3 eV too low for MgO, and 1.5 eV too high for an oxide of Al and Ti, so it gives no barrier for electrons for insulators like those.", "against_photoemission": "This very pair wasn't compared. In the check's MgO on GaN, the insulator's conduction edge over the channel's valence edge is 2.91 eV below one group's measured value, and the barrier for holes is 1.12 eV above one group's measured value. Nitrogen moves the valence edge, and this design may miss by another amount.", "percent_of_stacks_with_a_gap": 70.0, "channel_gap_ev": 3.154, "values": {"electron_barrier_ev": null, "hole_barrier_ev": 0.432, "insulator_gap_ev": 6.729, "density_g_cm3": 2.553, "optical_permittivity": 2.607}, "standard_errors_of_sampling": {"electron_barrier_ev": null, "hole_barrier_ev": 0.166, "insulator_gap_ev": 0.112, "density_g_cm3": 0.052, "optical_permittivity": 0.041}, "partly_crystallised_but_counted_with_the_rest": {"stacks": "0 of 10", "cells_of_the_glass": "0 of 5"}, "definitions": "The barrier for holes is the channel's valence edge less the insulator's, and that for electrons is the insulator's conduction edge less the channel's. By our own rule, the glass's valence edge passes over one filled level for every 20 anions, which in oxides usually puts it 0.2 to 0.7 eV under the highest, and with nitrogen can put it further. Its conduction edge passes over up to as many empty levels that are spread over fewer than ten atoms.", "run_times": ["r²SCAN and HSE06 on the channel's crystal in our DFT code (4 atoms): 11 s on 16 vCPUs (Intel Xeon).", "melt, quench and vibrations of the glass with PET-MAD, 6 runs (121 atoms): 2,279 to 2,844 s each on 4 vCPUs (AMD EPYC).", "r²SCAN relaxation of the glass in our DFT code, 5 runs (121 atoms): 239 to 877 s each on 16 vCPUs (Intel Xeon).", "levels of the glass in our DFT code, once with HSE06 and twice with dielectric-dependent PBE0, 5 runs (121 atoms): 383 to 745 s each on 16 vCPUs (Intel Xeon).", "r²SCAN relaxation of the glass in our DFT code, with no result: 961 s on 16 vCPUs (Intel Xeon).", "melt and quench of the insulator on the channel with PET-MAD, 10 runs (307 atoms): 834 to 2,052 s each on 16 vCPUs (AMD EPYC, Intel Xeon).", "r²SCAN relaxation of the stack in our DFT code, 10 runs (397 atoms): 475 to 2,145 s each on 16 vCPUs (Intel Xeon)."]}